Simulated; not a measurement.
{"property": "adsorption energy beyond DFT", "adsorbate": "O", "adsorbate_name": "oxygen atom", "adsorbate_formula": "O", "surface": "bare anatase TiO₂(101)", "series": ["Adsorption of single atoms on bare anatase TiO₂(101), changing the element", "Adsorption of OHx on bare anatase TiO₂(101), changing the number of H", "Adsorption of O on bare oxides, changing the oxide", "Adsorption of O on bare TiO₂ and SrTiO₃, changing the form and face"], "definition": "The energy of the slab with one adsorbate, less those of the relaxed clean slab and the free adsorbate, so that a negative one means binding. It has no zero-point, thermal or spin–orbit term.", "slab": "The slab was cut from the bulk crystal, with 4 corrugated layers, of which the lowest is held. Its back is bare and relaxed. Its cell has 96 O and 48 Ti, and one adsorbate on one side, which is 0.86 per nm².", "structures": "A value beyond DFT is from single points on r²SCAN+rVV10's lattice and structures, and not at its own minimum. The structure with the adsorbate is the lowest found in which it stays whole, from poses that learned potentials proposed. It is bonded to 1 O and 2 Ti of the surface.", "methods": {"RPA": "Exact exchange and the RPA's correlation on PBEsol's orbitals, with PAW, cutoffs of 570 eV for the orbitals and 200 eV for the response, and the DFT code's own corrections for that cutoff and for the mesh. It takes the whole slab, without spin, in a cell 24 Å high, with the Γ point, and the free adsorbate in a box, spin-polarised, with 2 unpaired electrons. rSE adds renormalised single excitations.", "the functionals": "Plane-wave PAW DFT, with a dipole correction and Gaussian smearing of 0.01 eV, extrapolated to none. r²SCAN+rVV10 relaxed the slabs at a cutoff of 570 eV with the Γ point. rev-vdW-DF2, RPBE-D3, HSE06-D3 and ωB97M-V are self-consistent single points on those structures, at 510 eV (570 for ωB97M-V). D3 is the dftd3 library's, with zero damping for RPBE and Becke–Johnson damping for HSE06. The free adsorbate is in a box, at Γ. The DFT code's cutoffs are the middle of a smooth edge, and its single points have its search for lower electronic states. The slab's runs have no spin, and that with the adsorbate was tested for a magnetic state."}, "known_errors": {"beyond DFT": "This sort of face and adsorbate is unchecked against measurements. Against 13 measured energies of small molecules on bare TiO₂, RPA+rSE erred by 0.23 eV (29%) on average, nearly all by binding too strongly, which missed our marks; RPA erred by 0.06 eV (8%) on average, which met our marks; r²SCAN+rVV10 erred by 0.14 eV (18%) in the same cases. rSE can overshoot in bonds to a metal with an empty d shell. In tests of convergence alone, a finer mesh or a higher response cutoff moved the RPA by 0.01 eV (1%) on average.", "the functionals": "Against 25 measured energies of small molecules on bare MgO, TiO₂ and ZnO, r²SCAN+rVV10 passed our check. It missed them by 0.12 eV on average (20% of their mean), always binding too strongly, and changes between like cases by 0.08 eV (23%). The other methods' errors in the energies were 9% in rev-vdW-DF2, 17% in RPBE-D3, 24% in HSE06-D3 and 19% in ωB97M-V. None of those adsorbates was a radical or a reactive fragment, so this case counts as unchecked. In 76 adsorptions of molecules on silicon and, less often, its oxide and nitride, mostly weak ones, the mean differences from our values corrected to CCSD(T) were 8% (0.05 eV) for r²SCAN+rVV10, 10% for rev-vdW-DF2, 12% for ωB97M-V, 15% for RPBE-D3 and 17% for HSE06-D3. In 70 random cases, two searches that were at least as thorough as this one differed by over 0.05 eV in five (by up to 1.2 eV, or about 50%), and in a sixth only one of them found a minimum with the molecule whole. So a lower structure is missed in a few per cent or more. In 25 cases, 1.3 to 2 times the area moved the energy by 0.02 eV on average (1%), and 0.19 at most. In 27 cases on nine crystalline faces, a slab half as thick again moved it by 0.01 eV on average (1%) and 0.08 at most, but on rutile TiO₂(110) the thickness moved it by up to 0.3 eV (12%)."}, "adsorption_energy_eV": {"RPA+rSE": -2.28, "RPA": -1.72, "r²SCAN+rVV10": -2.15, "rev-vdW-DF2": -2.46, "RPBE-D3": -1.99, "HSE06-D3": -1.84, "ωB97M-V": -1.87}, "agreement": "All the methods agree on the sign.", "parts_of_RPA+rSE_eV": {"without_correlation": 1.87, "RPA_correlation": -3.59, "single_excitations": -0.56}, "structure": {"about": "In Å, from the slab's nearest atom, with z along the outward normal.", "cell_ang": [[11.325, 0.0, 0.0], [0.0, 10.247, 0.0], [0.0, 0.0, 30.0]], "adsorbate": ["O -1.44 0.00 0.00"], "nearest_atoms_of_the_slab": ["O 0.00 0.00 0.00", "Ti -0.72 -1.65 -0.90", "Ti -0.72 1.15 -1.50", "O -2.64 1.58 -1.62", "O -2.64 -2.20 -0.71", "O -0.72 -0.73 -2.40", "O -4.46 -0.04 -0.11", "O -0.72 2.91 -0.70", "O 1.20 1.58 -1.62", "O 1.21 -2.20 -0.71", "Ti -4.49 1.13 -1.52", "Ti -4.50 -1.65 -0.96", "Ti -2.62 3.47 -0.97", "O -0.72 1.52 -3.50", "O -0.72 -3.53 -1.48"]}, "run_times": ["the RPA on PBEsol's orbitals, in the DFT code, 2 runs (144 to 145 atoms): 59 to 65 s each on one H200.", "the RPA on PBEsol's orbitals, in the DFT code (1 atoms): 11 s on one H100."]}